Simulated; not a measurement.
{"formula": "Sr2FeO3Br", "space_group": "P4/nmm", "property": "phonon spectrum", "method": {"name": "harmonic phonons by finite displacements in r²SCAN+U+rVV10", "program": "The DFT code for the forces and phonopy 4.13 for the interpolation, with our own scripts for the force constants and sums", "known_error": "In our tests of r²SCAN on magnetic insulators, mostly with a U, the highest optical frequency at Γ, without any longitudinal shift, was typically 1% from the measured one and at worst 35% (17 crystals), and the entropy, which lacks the spins' part, up to 22% too low (4)."}, "notes": ["The force constants are from frozen waves at 6 distinct wavevectors, on a superlattice that is at least 7 Å across.", "Its magnetic state has less symmetry than its space group, as has any distortion that comes with it, which can split modes, and where it makes two kinds of one named point, the softer is listed.", "The LO–TO splitting is from Born charges and ε∞ found by perturbation theory with PBEsol+U, on the crystal as relaxed in PBEsol+U, with a U of 3.5 eV on Fe, so the longitudinal modes and the highest frequency are less sure than the rest.", "The optical frequencies at Γ are without the shift of the longitudinal modes.", "The sums over the modes are given whether or not the crystal survives to each temperature, and leave out anharmonicity, thermal expansion and the spins' part.", "An instability between the calculated wavevectors could be missed, as could a weak one to a uniform strain.", "The Debye temperature is that of a Debye spectrum with the same mean frequency, and can lie far from the usual one, which rests on the sound waves.", "The dispersion's lines are in the reciprocal axes of the conventional cell, and run from Γ up to the wave that doubles the primitive cell. A point with * is interpolated, which is least sure for the lowest branches, and can make a real mode imaginary. At ζ = 0 the longitudinal modes have their shift for that direction. On a superlattice under 10 Å across, a low mode with * can be off by half or more, as one was in our test of HfVGe. The moments make some equivalent directions unlike. Each line is only one of those, and its indices don't say which.", "The remaining notes are on the crystal's structure and ground state.", "In our tests on oxides, the gap in r²SCAN with a U missed measured ones by 0.5 eV on average, and was about as often too wide as too narrow.", "r²SCAN+U+rVV10 can choose the wrong magnetic order, or give one to a crystal that really has none."], "caution": "Some of these results are doubtful; see the notes after them.", "structure": {"origin_choice": 2, "cell": {"a": 3.929, "c": 15.15}, "sites": [["Sr", "2c", 0.25, 0.25, 0.0905], ["Sr", "2c", 0.25, 0.25, 0.3234], ["Fe", "2c", 0.25, 0.25, 0.8048], ["O", "2c", 0.25, 0.25, 0.9299], ["O", "4f", 0.75, 0.25, 0.2168], ["Br", "2c", 0.25, 0.25, 0.5848]], "relaxed_in": "r²SCAN+U+rVV10 (U = 2.5 eV on Fe)", "starting_structure": "a measured one from the Crystallography Open Database"}, "values": {"has_imaginary_modes": false, "highest_frequency_cm-1": 691, "optical_frequencies_at_gamma_cm-1": [49, 49, 79, 79, 82, 93, 96, 96, 132, 132, 137, 137, 149, 163, 163, 173, 174, 179, 186, 214, 216, 224, 224, 246, 246, 266, 266, 309, 309, 309, 309, 410, 456, 532, 532, 532, 532, 642, 646], "highest_longitudinal_frequency_at_gamma_cm-1": 686, "frequencies_at_zone_boundary_cm-1": {"Z": [23, 23, 24, 38, 38, 68, 86, 86, 93, 93, 118, 133, 133, 135, 135, 144, 164, 164, 173, 173, 186, 186, 216, 224, 224, 232, 246, 246, 266, 266, 309, 309, 309, 309, 456, 459, 532, 532, 532, 532, 646, 691], "R": [80, 80, 100, 100, 101, 101, 106, 106, 120, 120, 127, 127, 130, 130, 147, 147, 172, 172, 177, 177, 210, 210, 217, 217, 248, 248, 298, 298, 336, 336, 360, 360, 360, 360, 432, 432, 506, 506, 545, 545, 634, 634], "X": [82, 82, 97, 97, 100, 100, 106, 106, 122, 122, 129, 129, 130, 130, 146, 146, 172, 172, 176, 176, 211, 211, 217, 217, 248, 248, 298, 298, 336, 336, 360, 360, 360, 360, 432, 432, 506, 506, 545, 545, 634, 634], "M": [100, 100, 101, 101, 106, 106, 111, 111, 117, 117, 122, 122, 132, 132, 156, 156, 164, 164, 174, 174, 195, 195, 209, 209, 240, 240, 319, 319, 324, 324, 344, 344, 355, 355, 376, 376, 478, 478, 559, 559, 671, 671], "A": [101, 101, 101, 102, 104, 104, 114, 114, 115, 115, 122, 122, 134, 134, 155, 155, 162, 162, 176, 176, 195, 195, 209, 209, 240, 240, 319, 319, 324, 324, 344, 344, 355, 355, 376, 376, 478, 478, 559, 559, 671, 671]}, "dispersion_cm-1": {"(ζ, 0, 0)": {"ζ = 0": [0, 0, 0, 49, 49, 79, 81, 84, 93, 96, 96, 132, 134, 137, 137, 149, 163, 173, 173, 179, 186, 187, 214, 216, 224, 226, 246, 246, 266, 266, 309, 309, 309, 410, 410, 456, 532, 532, 532, 592, 642, 646], "ζ = 1/4*": [60, 67, 72, 72, 84, 89, 98, 101, 107, 111, 120, 135, 138, 139, 143, 148, 165, 165, 172, 173, 196, 206, 212, 218, 235, 250, 259, 260, 298, 303, 331, 331, 386, 396, 404, 426, 521, 521, 535, 578, 635, 646], "ζ = 1/2": [82, 82, 97, 97, 100, 100, 106, 106, 122, 122, 129, 129, 130, 130, 146, 146, 172, 172, 176, 176, 211, 211, 217, 217, 248, 248, 298, 298, 336, 336, 360, 360, 360, 360, 432, 432, 506, 506, 545, 545, 634, 634]}, "(ζ, ζ, 0)": {"ζ = 0": [0, 0, 0, 49, 49, 79, 81, 84, 93, 96, 96, 132, 134, 137, 137, 149, 163, 173, 173, 179, 186, 187, 214, 216, 224, 226, 246, 246, 266, 266, 309, 309, 309, 410, 410, 456, 532, 532, 532, 592, 642, 646], "ζ = 1/4*": [77, 81, 82, 84, 92, 98, 98, 111, 114, 119, 120, 136, 140, 142, 143, 149, 157, 167, 171, 187, 196, 212, 224, 227, 246, 248, 286, 295, 302, 304, 307, 318, 369, 383, 441, 453, 463, 463, 555, 579, 652, 659], "ζ = 1/2": [100, 100, 101, 101, 106, 106, 111, 111, 117, 117, 122, 122, 132, 132, 156, 156, 164, 164, 174, 174, 195, 195, 209, 209, 240, 240, 319, 319, 324, 324, 344, 344, 355, 355, 376, 376, 478, 478, 559, 559, 671, 671]}, "(0, 0, ζ)": {"ζ = 0": [0, 0, 0, 49, 49, 79, 79, 81, 96, 96, 105, 132, 132, 137, 137, 149, 163, 163, 173, 173, 186, 186, 214, 224, 224, 231, 246, 246, 266, 266, 309, 309, 309, 309, 453, 456, 532, 532, 532, 532, 646, 686], "ζ = 1/4*": [14, 14, 16, 44, 44, 74, 82, 82, 95, 95, 112, 132, 132, 136, 136, 147, 163, 163, 173, 173, 186, 186, 215, 224, 224, 231, 246, 246, 266, 266, 309, 309, 309, 309, 455, 458, 532, 532, 532, 532, 646, 688], "ζ = 1/2": [23, 23, 24, 38, 38, 68, 86, 86, 93, 93, 118, 133, 133, 135, 135, 144, 164, 164, 173, 173, 186, 186, 216, 224, 224, 232, 246, 246, 266, 266, 309, 309, 309, 309, 456, 459, 532, 532, 532, 532, 646, 691]}}, "density_of_states": {"bin_width_cm-1": 40, "percent_of_modes": [0, 4, 19, 16, 9, 10, 6, 6, 7, 4, 3, 4, 2, 3, 2, 1, 4, 0]}, "mean_frequency_cm-1": 253, "mean_frequency_by_element_cm-1": {"Sr": 140, "Fe": 267, "O": 371, "Br": 110}, "debye_temperature_of_the_mean_frequency_K": 486, "widest_gap_cm-1": 36, "branch_groups": [{"branches": 40, "range_cm-1": [0, 596], "kinetic_energy_percent": {"O": 40, "Sr": 30, "Br": 15, "Fe": 15}}, {"branches": 2, "range_cm-1": [632, 691], "kinetic_energy_percent": {"O": 95}}], "zero_point_energy_meV_per_atom": 47.1, "vibrational_free_energy_meV_per_atom": {"50 K": 47, "100 K": 44, "200 K": 30, "298 K": 6, "600 K": -105, "1000 K": -311}, "vibrational_entropy_J_per_K_mol_atoms": {"50 K": 2.2, "100 K": 8.1, "200 K": 18.8, "298 K": 26.9, "600 K": 42.9, "1000 K": 55.3}, "isochoric_heat_capacity_J_per_K_mol_atoms": {"50 K": 5.2, "100 K": 12.0, "200 K": 18.7, "298 K": 21.5, "600 K": 23.9, "1000 K": 24.6}, "isochoric_specific_heat_at_298_K_J_per_g_K": 0.419, "mean_on_site_force_constant_N_per_m": {"Sr": 118, "Fe": 280, "O": 153, "Br": 62}, "rms_displacement_along_one_axis_at_298_K_Å": {"Sr": 0.083, "Fe": 0.07, "O": 0.093, "Br": 0.1}, "rms_displacement_along_one_axis_at_0_K_Å": {"Sr": 0.04, "Fe": 0.038, "O": 0.06, "Br": 0.046}, "rms_displacement_by_axis_at_298_K_Å": {"Sr": {"c": 0.085, "perpendicular to c": 0.082}, "Fe": {"c": 0.08, "perpendicular to c": 0.064}, "O": {"c": 0.097, "perpendicular to c": 0.091}, "Br": {"c": 0.109, "perpendicular to c": 0.095}}}, "ground_state": {"method": "r²SCAN+U+rVV10", "program": "dft", "energy_above_hull_meV_per_atom": 0, "magnetic_order": "antiferromagnetic"}, "notes_on_the_results": {"notes": ["The zone's boundary is listed only where a wave doubles the cell. The softest mode there has 54% of its kinetic energy on Sr, 18% on Fe, 15% on O and 14% on Br, and moves the atoms mostly perpendicular to c.", "The displacements are rough, since they rest on long waves that slide layers, chains or molecules past one another.", "The forces are those of its calculated antiferromagnetic order at 0 K."]}, "run_times": {"this_property": ["r²SCAN+U+rVV10 single point, 58 runs (spin-polarised): from 25 s (28 atoms, 60 k-points) to 81 s (56 atoms, 30 k-points) on 16 vCPUs (AMD EPYC), summing to 48 min.", "PBEsol+U single point (28 atoms, 18 k-points, spin-polarised): 16 s on 4 vCPUs (AMD EPYC).", "PBEsol+U relaxation, 2 runs (28 atoms, spin-polarised): 17 s (18 k-points, 7 steps) and 22 s (100 k-points, 2 steps) on 16 vCPUs (AMD EPYC).", "PBEsol+U single point with band energies, 2 runs (28 atoms, 100 k-points, spin-polarised): 17 s (bands at 12 k-points) and 30 s (bands at 39 k-points) on 16 vCPUs (AMD EPYC).", "PBEsol+U DFPT permittivity and Born charges with their ground state (28 atoms, 32 k-points, further k-points of its own for the field's response, spin-polarised): 73 s on 16 vCPUs (AMD EPYC).", "phonopy, phonon spectrum and thermal properties from given force constants (14 atoms): 3 s on 4 vCPUs (AMD EPYC).", "phonopy, phonon density of states from given force constants (14 atoms): 2 s on 4 vCPUs (AMD EPYC).", "phonopy, phonon dispersion from given force constants (14 atoms): 2 s on 4 vCPUs (AMD EPYC).", "Together these used 13 vCPU-hours."]}}